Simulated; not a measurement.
{"formula": "Ca3In2", "space_group": "P4_2/mnm", "property": "Bader charges", "method": {"name": "r²SCAN, with Bader's analysis of the density", "program": "our DFT code", "known_error": "In our tests on over 100 crystals, our DFT code's and VASP's mean charges of an element differed by 0.01 e in the median, and by about 0.3 e at most, in perchlorates, where our DFT code's match a calculation with all the electrons."}, "notes": ["Sites are numbered by element in the order of the structure's list, and are given only where an element's atoms differ by 0.05 e or more.", "A Bader charge is not an oxidation state: in a salt it's usually smaller, and in an alloy it also counts how the atoms share the space.", "Our own script averages the atoms' charges, and gives any maximum of the density on a bond between two like atoms of a non-metal or metalloid to those atoms.", "Electrons between the atoms, as in an electride, count as an atom's unless the density has a maximum there."], "caution": "The crystal's structure or ground state is in some doubt; see the notes after the results.", "values": {"mean_charges_e": {"Ca": 1.21, "In": -1.81}, "charges_of_unlike_sites_e": {"Ca1": 1.04, "Ca2": 1.3, "Ca3": 1.28}, "mean_basin_volumes_Å3": {"Ca": 19.0, "In": 49.6}}, "structure": {"cell": {"a": 8.839, "c": 7.995}, "sites": [["Ca", "4d", 0, 0.5, 0.25], ["Ca", "4f", 0.1513, 0.1513, 0], ["Ca", "4g", 0.3033, 0.6967, 0], ["In", "8j", 0.3758, 0.3758, 0.2025]], "relaxed_in": "r²SCAN", "starting_structure": "a calculated one from the Alexandria database"}, "ground_state": {"method": "r²SCAN", "program": "our DFT code", "energy_above_hull_meV_per_atom": 16, "magnetic_order": "ferromagnetic", "kind_of_order_is_decided_in_this_method": false}, "notes_on_the_results": {"notes": ["The remaining notes are on the crystal's structure and ground state.", "DFT often gives a metal weak moments that the real one lacks, so this one's may not be real."]}, "run_times": {"this_property": ["Our DFT code, r²SCAN single point with Bader charges (20 atoms, 144 k-points, spin-polarised): 97 s on 16 vCPUs (AMD EPYC)."]}}